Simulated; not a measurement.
{"formula": "Mn4AuGeC2", "space_group": "P-6m2", "property": "relaxed structure and formation energy", "method": {"name": "r²SCAN", "program": "dft", "known_error": "On magnetic metals in our tests, it missed measured formation enthalpies by 0.08 eV per atom and volumes by 2% on average. Its competing phases and elements may have used any of our builds. Put on one zero, their energies agreed within 0.13 meV per atom in nine of ten, but about one magnetic run in fifty ended in another state."}, "notes": ["A learned potential took the relaxation's first steps, and DFT finished it. No distortion of lower symmetry was looked for, except any that an order of spins or orbitals brings, so the crystal may be unstable against one.", "The values with spin–orbit coupling rest on a further run, with no atom moved and the spins started along c. All the others leave it out.", "The hull is built from a list of measured and predicted phases of these elements, in the same method. Most of those were relaxed by a learned potential and then loosely by DFT, which in a few left the potential's cell as it was.", "In our tests the cohesive energies of 22 transition metals missed by 0.4 eV per atom on average, and a compound carries its elements' errors in proportion.", "The states at the Fermi level are averaged over about 0.1 eV.", "A label such as Mn1 counts that element's sites, in the structure's order.", "Our list of phases has no other structure of this formula, so none was compared.", "r²SCAN can give a metal moments that are too large, or that the real one lacks, and can choose the wrong order."], "caution": "Some of these results are doubtful; see the notes after them.", "structure": {"cell": {"a": 2.92, "c": 12.66}, "sites": [["Mn", "2g", 0, 0, 0.344], ["Mn", "2h", "1/3", "2/3", 0.1744], ["Au", "1a", 0, 0, 0], ["Ge", "1d", "1/3", "2/3", 0.5], ["C", "2i", "2/3", "1/3", 0.2577]], "relaxed_in": "r²SCAN", "before_relaxation": {"source": "a calculated one from the Open Quantum Materials Database", "space_group": "P-6m2", "cell": {"a": 2.956, "c": 12.311}, "sites": [["Mn", "2g", 0, 0, 0.3445], ["Mn", "2h", "1/3", "2/3", 0.1803], ["Au", "1a", 0, 0, 0], ["Ge", "1d", "1/3", "2/3", 0.5], ["C", "2i", "2/3", "1/3", 0.2597]]}}, "values": {"formation_energy_eV_per_atom": -0.075, "energy_above_hull_meV_per_atom": 125, "cohesive_energy_eV_per_atom": 4.51, "band_gap_eV": 0.0, "states_at_fermi_level_per_eV_per_atom": 0.44, "unenhanced_sommerfeld_coefficient_mJ_per_K2_per_mol_of_atoms": 1.03, "density_g_per_cm3": 9.12, "volume_Å3_per_atom": 11.68, "magnetic_order": "antiferromagnetic", "kind_of_order_is_decided_in_this_method": false, "net_moment_μB_per_formula_unit": 0.0, "formation_energy_with_spin_orbit_eV_per_atom": -0.08, "band_gap_with_spin_orbit_eV": 0.0, "states_at_fermi_level_with_spin_orbit_per_eV_per_atom": 0.45, "dimensions_of_bonding": 3, "is_polar": false, "nearest_neighbours_Å": {"Mn–C": 1.99, "Mn–Ge": 2.6, "Mn–Au": 2.78}, "neighbours": {"Mn1": "3 C at 2.01 Å, 3 Ge at 2.60 Å and 9 Mn (3 at 2.73 and 6 at 2.92 Å)", "Mn2": "3 C at 1.99 Å, 9 Mn (3 at 2.73 and 6 at 2.92 Å) and 3 Au at 2.78 Å", "Au": "6 Mn at 2.78 Å and 6 Au at 2.92 Å [anticuboctahedron]", "Ge": "6 Mn at 2.60 Å and 6 Ge at 2.92 Å [anticuboctahedron]", "C": "6 Mn (3 at 1.99 and 3 at 2.01 Å) [CMn₆ octahedron, angles 86 to 94°]"}, "lowest_mixture_of_other_formulas": [{"formula": "Mn2Au", "space_group": "I4/mmm", "share_of_atoms": 0.375, "formation_energy_eV_per_atom": -0.344, "structure_is_from": "the Materials Project"}, {"formula": "Mn5Ge3", "space_group": "P6_3/mcm", "share_of_atoms": 0.25, "formation_energy_eV_per_atom": -0.193, "structure_is_from": "the Materials Project"}, {"formula": "C", "share_of_atoms": 0.219}, {"formula": "Mn3GeC", "space_group": "Cmcm", "share_of_atoms": 0.156, "formation_energy_eV_per_atom": -0.142, "structure_is_by_analogy": true}], "energy_above_that_mixture_meV_per_atom": 125}, "notes_on_the_results": {"notes": ["Through its 3 C, each Mn shares edges with 3 Mn, and corners with 9 Mn (Mn–C–Mn 93 to 179°). That count leaves out Au and Ge.", "The formation energy is relative to antiferromagnetic δ-Mn (lower in r²SCAN than its usual form), fcc Au, diamond Ge and graphite.", "The Mn₃GeC in the mixture lies 27 meV per atom below a measured form, which is in space group I4/mcm (COD 1534293).", "The magnetic order is undecided, since the lowest states are too close to rank with confidence."]}, "run_times": {"relaxation_and_ground_state": ["The learned potential PET-OMat, first guess at the structure, which DFT may not use (8 atoms): 11 s on 4 vCPUs (AMD EPYC).", "r²SCAN single point, 19 runs: from 9 s (8 atoms, 432 k-points, light settings) to 40 s (16 atoms, 288 k-points, spin-polarised, light settings) on 4 vCPUs (AMD EPYC), summing to 6.8 min.", "r²SCAN single point, 11 runs (spin-polarised): from 16 s (16 atoms, 216 k-points, light settings) to 36 s (32 atoms, 108 k-points, light settings) on 16 vCPUs, summing to 4.0 min.", "r²SCAN relaxation, 7 runs (spin-polarised): from 15 s (8 atoms, 507 k-points, 7 steps) to 35 s (16 atoms, 338 k-points, 7 steps) on 16 vCPUs (AMD EPYC), summing to 3.1 min.", "r²SCAN relaxation (8 atoms, 507 k-points, 7 steps): 22 s on 4 vCPUs (AMD EPYC).", "r²SCAN single point with band energies (16 atoms, 578 k-points, bands at 122 k-points, spin-polarised): 50 s on 16 vCPUs (AMD EPYC).", "r²SCAN single point with density of states (16 atoms, 200 k-points, 1,600-point k-mesh for the density of states, spin-polarised): 28 s on 16 vCPUs (AMD EPYC).", "r²SCAN+SOC single point with density of states (16 atoms, 200 k-points, 1,600-point k-mesh for the density of states): 57 s on 16 vCPUs (AMD EPYC).", "Together these used 3.0 vCPU-hours."]}}